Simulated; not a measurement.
{"step": "Ir(MeCp)(chd)* → Ir(cyclo[CH2CHCHCHCHCH])(MeCp)* + H*", "abbreviations": {"MeCp": "methylcyclopentadienyl, C6H7", "chd": "1,3-cyclohexadiene, C6H8"}, "face": "Ir(211)", "about": "Part of a network of reactions for the thermal atomic layer deposition of Ir on itself. The slab was cut from the crystal at rev-vdW-DF2's lattice (a = 3.859 Å), and is 8.5 Å thick, with its lowest 50% of atoms held. It has (111) terraces three atoms wide, between (100) steps. In rev-vdW-DF2's tests of this slab with Cl, CO and an adatom, a finer k-mesh than the energies' moved an energy of adsorption by up to 0.008 eV (0.4%), a wider cell (where the site was the same) by 0.009 eV (0.5%), and more held layers by 0.02 eV (1.2%), where the percentages are of those energies' mean size.", "method": "Plane-wave PAW DFT in our DFT code. rev-vdW-DF2 made the structures and vibrations, from starts that learned potentials proposed, and r²SCAN+rVV10, optB88-vdW and RPBE are single points on those structures. optB88-vdW is close kin to rev-vdW-DF2, so their agreement shows little, and RPBE has no dispersion, so it binds large fragments too weakly. A star marks what is adsorbed. Each fragment is alone in its cell on a clean face, where a film that grows is crowded and rough. Energies are electronic, with no zero-point energy unless they say so. The slab is Ir120, with its lowest 60 atoms held, in a cell of 1.82 nm² by 27.5 Å, with a dipole correction. Its k-mesh is 2×2 shifted for structures and 2×2 shifted for energies, which are extrapolated from a Gaussian smearing of 0.2 eV. Each energy had a search for lower electronic states. rev-vdW-DF2's also tested for a magnet, and the other methods have spin only where it found one. Wavenumbers are with the slab held still, so by the reduced mass the stretch of a bond to one of its atoms is too low, by up to about half where that atom is much the lighter. Reactants and products are each at their lowest found, and apart, from runs that aren't among those timed here. For a metal complex that any cycle doses, a whole silane, H2, O2, O3 and N2O, that is only among the forms in which it lands from the gas. Free molecules and solids were relaxed in rev-vdW-DF2 too, in cells and meshes of their own, and each method has one cutoff for them and the slab. Atoms count as bonded within 1.22 times the sum of their covalent radii plus 0.1 Å, and hollows of different stacking aren't told apart.", "search": "The learned potential PET-MAD began 18 scans and 40 guesses with the bonds half made, and refined the lowest, which it also tried at 24 other places. Another learned potential climbed from 32 copies of the lowest tops. DFT tried 3 of the lowest paths, and a lower one may exist. Moves between sites and conformers are taken to be faster than the step. One calculator jumped between all these structures, which is the likely cause of any warning on its trajectory's energy.", "known_errors": ["Against 15 barriers of small molecules on Ru, Rh, Ir and NiAl, derived from measurements (three are those of functionals that match molecular beams, one of them RPBE), the mean absolute error was 0.41 eV (46% of the mean size) in rev-vdW-DF2, 0.50 (55%) in r²SCAN+rVV10, 0.35 (39%) in optB88-vdW and 0.16 (18%) in RPBE. On average rev-vdW-DF2 put the 7 from the gas 0.56 eV (77%) too low, the 5 splittings on the surface 0.29 eV (31%) too low and the 3 recombinations 0.28 eV (22%) too high. In rev-vdW-DF2, 29 differences between them of over 0.2 eV (0.87 on average) were 58% off, and 86% had the right sign. So rev-vdW-DF2 missed our pass mark (0.2 eV and 25%, with differences under 50% off and 85% right in sign). RPBE met it. Trends between faces are barely tested. No measured case had a halogen, a precursor or a large ligand, or was on Mo or a silicide.", "In all 26 whole reactions that were checked against tabulated enthalpies (of metal halides, carbonyls and RuO₄), all four methods put the way from the gaseous precursor to the film too far uphill, by a mean 1.6 to 1.9 eV a molecule (47% to 57% of the mean size). Their spread doesn't show this error, and how it's shared among the steps is unknown.", "A random 162 steps were searched again on PET-MAD alone, about three times as hard and from another seed. In rev-vdW-DF2 its top was over 0.1 eV lower (about 14% of a typical barrier) in 24, and that much higher in 11. Only 10 of the lower ones were converged saddles that lead to the products, and those were at most 0.5 eV lower.", "As a test of the program alone, VASP made r²SCAN+rVV10 single points on the same structures for 1099 steps of smaller fragments without spin. Its barriers differed from our DFT code's by a mean 0.004 eV (0.6% of their mean size), and by at most 0.03."], "outcome": "The top is a saddle that was converged on DFT's forces, with a negative curvature along its mode. DFT relaxations from its two sides gave the structures before and after it. Those could stop at 0.05 eV/Å, so either may be a shelf and no true minimum. It's the highest point of a path of several stages, not all of which DFT followed. The reactants are still whole on both sides of this saddle, so it only changes how they're bound. A further search went on from there towards the products, and its top lies 0.73 eV lower in rev-vdW-DF2.", "reaction_energy_eV": {"rev-vdW-DF2": -1.24, "r²SCAN+rVV10": -1.43, "optB88-vdW": -1.18, "RPBE": -1.25, "range": "0.25 eV, 20% of their mean size (0.25 eV without RPBE)", "signs": "agree"}, "in_rev-vdW-DF2": {"apart": {"Ir(MeCp)(chd)*": "Ir to 5 Ir; C to 1 Ir (×7)", "Ir(cyclo[CH2CHCHCHCHCH])(MeCp)*": "Ir to 5 Ir; C to 1 Ir (×7)", "H*": "H to 2 Ir"}, "along_the_path": {"before": {"eV_against_the_top_on_the_structures_mesh": 0.0, "parting_C24–H26_Å": 1.11, "bonded": "Ir to 5 Ir; C to 1 Ir (×6); H to 1 Ir"}, "top": {"eV_against_the_top_on_the_structures_mesh": 0.0, "parting_C24–H26_Å": 1.11, "bonded": "Ir to 5 Ir; C to 1 Ir (×6)"}, "after": {"parting_C24–H26_Å": 1.1, "bonded": "Ir to 5 Ir; C to 1 Ir (×7)"}}, "at_the_top": {"bonds_to_the_slab_Å": {"Ir1–Ir(s)": [2.62, 2.66, 2.76, 2.79, 3.03], "C6–Ir(s)": [2.19], "C9–Ir(s)": [2.12], "C11–Ir(s)": [2.15], "C13–Ir(s)": [2.23], "C15–Ir(s)": [2.11], "C27–Ir(s)": [2.31]}, "own_bonds_Å": {"C2–C6": 1.51, "Ir1–C7": 2.29, "C6–C7": 1.54, "C7–C9": 1.51, "C9–C11": 1.52, "C6–C13": 1.45, "C11–C13": 1.48, "Ir1–C17": 2.22, "C15–C17": 1.49, "Ir1–C19": 2.24, "C17–C19": 1.41, "C19–C21": 1.51, "C21–C24": 1.54, "Ir1–C27": 2.34, "C15–C27": 1.52, "C24–C27": 1.52, "C27–H28": 1.15}, "bader_charge_e": -0.19, "bader_charges_e": {"Ir1": 0.28, "C2": 0.02, "C6": -0.07, "C7": -0.09, "C9": -0.1, "C11": -0.11, "C13": -0.12, "C15": -0.09, "C17": -0.08, "C19": -0.08, "C21": 0.05, "C24": 0.06, "C27": -0.2}, "work_function_eV": {"clean": 5.53, "with_it": 4.48}, "d_band_centre_of_the_bonded_atoms_when_clean_eV": -2.08, "largest_move_of_a_slab_atom_Å": 0.16, "wavenumbers_cm-1": "71i 62 84 112 118 126 157 172 189 199 209 221 267 280 307 333 366 406 424 450 503 526 561 581 595 606 713 742 778 784 806 820 845 847 853 887 893 902 909 943 951 979 980 986 996 997 1015 1025 1085 1112 1121 1133 1165 1168 1181 1204 1206 1221 1257 1278 1296 1328 1332 1345 1407 1411 1428 1428 1449 2424 2837 2902 2904 2911 2920 2934 2958 2973 2986 3005 3013 3035 3077 3090"}}, "notes": ["Whatever has over nine atoms other than H is in a wider cell than the rest. Each energy is taken against its own cell's clean slab."], "doubts": ["Some of these results are doubtful; see the notes after them."], "notes_on_the_results": {"doubts": ["Ir(MeCp)(chd)* has a ring that lies on the slab, and holds its Ir by only one carbon, so it's well on the way to splitting.", "Ir(cyclo[CH2CHCHCHCHCH])(MeCp)* has a ring that lies on the slab, and holds its Ir by only one carbon, so it's well on the way to splitting.", "Ir(cyclo[CH2CHCHCHCHCH])(MeCp)* has a pose 0.35 eV lower in rev-vdW-DF2 that counts as broken, though its Ir–C distance is only 2.71 Å, so its energy depends on where a bond is taken to end."]}, "run_times": ["a search for a fragment's poses with the learned potential PET-MAD (148 atoms): 3,500 s on 16 vCPUs (Intel Xeon).", "a search for a step's saddles with the learned potential PET-MAD, 2 runs (148 atoms): 1,105 to 3,044 s each on 16 vCPUs (AMD EPYC).", "rev-vdW-DF2 search for a saddle and its ends in our DFT code, with the learned potential PET-MAD choosing the steps, 3 runs (148 atoms): 1,387 to 2,678 s each on 16 vCPUs (AMD EPYC).", "rev-vdW-DF2 relaxation of a slab in our DFT code (120 atoms): 117 s on 16 vCPUs (AMD EPYC).", "rev-vdW-DF2 single point on a slab in our DFT code, with a search for lower electronic states, 3 runs (120 to 148 atoms): 104 to 699 s each on 16 vCPUs (AMD EPYC).", "r²SCAN+rVV10 single point on a slab in our DFT code, with a search for lower electronic states, 2 runs (120 to 148 atoms): 311 to 1,083 s each on 16 vCPUs (AMD EPYC, Intel Xeon).", "optB88-vdW single point on a slab in our DFT code, with a search for lower electronic states, 2 runs (120 to 148 atoms): 120 to 145 s each on 16 vCPUs (AMD EPYC).", "RPBE single point on a slab in our DFT code, with a search for lower electronic states, 2 runs (120 to 148 atoms): 76 to 95 s each on 16 vCPUs (AMD EPYC).", "searches for saddles and their ends with a learned potential, and not DFT (148 atoms): 50 s on one shared H100.", "rev-vdW-DF2 force constants of an adsorbate by finite differences in our DFT code, 5 runs (148 atoms): 1,261 to 3,426 s each on 16 vCPUs (AMD EPYC, Intel Xeon)."]}